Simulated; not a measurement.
{"formula": "TlErS2", "space_group": "R-3m", "property": "refractive index and optical absorption", "method": {"name": "r²SCAN+rVV10 by independent particles, moved to HSE06's gap, without excitons, local fields, phonons or spin–orbit coupling", "program": "our DFT code"}, "notes": ["The 4f electrons of Er are held in the core, so every transition from or to them is missing, and the real crystal can absorb light below these onsets.", "The onsets share the error of HSE06's gap. In our tests on six semiconductors with 4f electrons in the core, HSE06's gap was narrower than the measured one, mostly an edge of absorption, by 0.35 eV on average and by up to 0.6.", "Coordinates of k are in the reciprocal axes of the conventional cell.", "The remaining notes are on the crystal's structure and ground state.", "Er is calculated as trivalent, with its 4f electrons held in the core, so their moment and levels are left out. Its PAW file is pslibrary's, regenerated with an added f projector that was set by agreement with VASP.", "The gap in r²SCAN+rVV10 is typically 20 to 30% too narrow, by our tests.", "With spin–orbit coupling a gap in r²SCAN+rVV10 is usually too narrow, so it needn't be nearer the real one than the gap without.", "The ground state's values with spin–orbit coupling are our DFT code's without it, plus the changes that VASP finds in r²SCAN, since our DFT code can't add it with our PAW files that hold 4f electrons in the core."], "caution": "Some of these results are doubtful; see the notes after them.", "values": {"refractive_index_at_long_wavelengths": 2.6, "electronic_permittivity": 6.75, "refractive_index_at_589_nm": 2.78, "refractive_index_at_589_nm_by_polarisation": {"across c": 2.74, "along c": 2.86}, "birefringence_at_long_wavelengths": 0.093, "birefringence_at_589_nm": 0.117, "abbe_number": null, "onset_of_direct_absorption_at_1_per_μm_eV": 3.27, "onset_above_band_gap_eV": 1.35, "onset_of_direct_absorption_at_10_per_μm_eV": 3.68, "direct_absorption_at_589_nm_per_μm": 0, "efficiency_of_an_ideal_solar_cell_0.5_μm_thick_by_direct_absorption_percent": 1.3}, "structure": {"cell": {"a": 3.945, "c": 22.391}, "sites": [["Tl", "3a", 0, 0, 0], ["Er", "3b", 0, 0, 0.5], ["S", "6c", 0, 0, 0.2326]], "relaxed_in": "r²SCAN+rVV10", "starting_structure": "a measured one from the Crystallography Open Database"}, "ground_state": {"method": "r²SCAN+rVV10", "program": "our DFT code", "energy_above_hull_meV_per_atom": 0, "magnetic_order_without_4f_moments": "none"}, "notes_on_the_results": {"notes": ["Every transition is moved up by 0.34 eV, which makes the least direct gap 3.25 eV, as in HSE06. The band gap in HSE06 is 1.92 eV, and without phonons nothing is absorbed between the two.", "The transition across r²SCAN+rVV10's least direct gap, at the zone-boundary point k = (0.5, 0, 0.5), is allowed: its Kane energy 2|p|²/m is 1.62 eV, as a mean over polarisations (1.1 across c and 2.6 along c).", "The polarisations' onsets lie close together: their spread, from where one reaches 1 per μm to where all do, is 0.03 eV.", "Up to 10 eV, the mean ε₂, smoothed, has peaks of 18 at 4.7 eV and 3.4 at 9.5 eV.", "The mean index rises by 0.1544 from 656 to 486 nm, for an Abbe number of 11.5, which doesn't count, since with phonons the crystal would absorb some of that light across its indirect gap.", "Sunlight (AM1.5G) offers 16.6 mA/cm² above the band gap of 1.92 eV, of which a film 500 nm thick on a mirror, with no reflection at its front, absorbs 0.9 by direct transitions. With only the radiative loss of a perfect absorber with that gap, a film's efficiency would be 1.3%. With so indirect a gap a real film also absorbs with a phonon's help, as silicon does, and could be far more efficient.", "Spin–orbit coupling, which is left out, narrows the least direct gap by an estimated 0.12 eV, and may move the onsets by as much.", "The remaining notes are on the crystal's structure and ground state.", "The ground state's band edges weren't searched for again with spin–orbit coupling, so its gap with that may be too wide."], "on_the_method": {"known_error": "We have no test with 4f electrons held in the core, and in our tests on 54 other crystals with direct gaps over 1.2 eV, it missed the refractive index measured below the gap by 3% on average."}}, "run_times": {"this_property": ["Our DFT code, HSE06 single point with band energies, 2 runs (4 atoms, 100 k-points): 11 s (bands at 1 k-point) and 26 s (bands at 3 k-points) on 16 vCPUs (AMD EPYC).", "Our DFT code, r²SCAN+rVV10 single point with independent-particle optics, 2 runs (4 atoms, 196 k-points): 8 s (1 k-point for the optics, 14 empty bands) and 39 s (25 empty bands) on 4 vCPUs (AMD EPYC).", "Together these used 13 vCPU-minutes."]}}